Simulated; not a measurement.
{"formula": "ScN", "space_group": "Fm-3m", "property": "point defect", "of": {"defect": "N vacancy"}, "method": {"name": "r²SCAN supercell at one k-point, searched from several starting structures in PBEsol, corrected for its size, and set against HSE06's band edges, with the energies of the states that are stable or nearly so from a larger supercell of 128 atoms", "program": "VASP 6.6.1, with our DFT code for the band edges and the permittivity, and pydefect 0.10.1 for the correction", "known_error": "Seven anion vacancies' levels were 0.6 eV from measured ones on average; formation energies were 0.5 eV off for Schottky and Frenkel pairs, nearly all in halides, and a like calculation of neutral oxygen vacancies was 0.8 eV off; those tests had no larger supercell."}, "notes": ["Charges from +3 to +1 were calculated, in a supercell of 54 atoms whose images lie 9.5 Å apart. There, at one mean-value k-point, away from Γ, VASP relaxed five defect structures with PBEsol, and then, with r²SCAN, the best at each charge that the defect held. A relaxation stops, often at its first step in the second functional, once it is predicted to gain under 4 meV more in the first or 8 meV in the second, and that gain is counted. One that runs out of steps may have up to 50 meV left. The size correction (after Kumagai and Oba) uses a static permittivity of 50.", "N₂ is taken as no richer than at 1000 K and 1 bar, and all else is at 0 K."], "caution": "Some of these results are doubtful; see the notes after them.", "values": {"host_band_gap_eV": 0.92, "stable_charges": [2, 1], "further_charges_may_be_stable": true, "transition_levels": [{"charges": "+2/+1", "above_valence_band_eV": null, "below_conduction_band_eV": null}], "formation_energy_with_fermi_level_at_valence_band_top_eV": {"+2": -2.32, "+1": null}, "formation_energy_with_fermi_level_in_mid_gap_eV": -1.4, "growth_for_these_energies": {"favours_the_defect": "most", "chemical_potentials_from_elements_at_0_K_eV": {"N": -4.14}, "in_equilibrium_with": ["solid Sc₆N₅ from Alexandria"]}, "opposite_growth": {"chemical_potentials_from_elements_at_0_K_eV": {"N": -1.03}, "in_equilibrium_with": ["N₂ gas at 1000 K and 1 bar"], "adds_to_formation_energy_eV": 3.11}, "unpaired_electrons": {"+2": 1}}, "structure": {"cell": {"a": 4.498}, "sites": [["Sc", "4a", 0, 0, 0], ["N", "4b", 0.5, 0.5, 0.5]], "relaxed_in": "r²SCAN", "starting_structure": "a measured one from the Crystallography Open Database"}, "ground_state": {"method": "r²SCAN", "program": "our DFT code", "energy_above_hull_meV_per_atom": 0, "magnetic_order": "none"}, "notes_on_the_results": {"notes": ["Its formation energy is below zero at every Fermi level, so either the crystal takes up this defect in bulk, or a competing phase that would limit it isn't listed.", "Aligned by the mean electrostatic potential, HSE06's valence-band top lies 0.38 eV below r²SCAN's, and its conduction-band bottom 0.22 eV above r²SCAN's, whose gap is 0.32 eV with the supercell's settings. Unless it is said below, a deep level stays put while those edges move, so its depth changes by that edge's shift.", "With r²SCAN, VASP also relaxed the states that are stable or nearly so in a larger supercell, of 128 atoms whose images lie 12.7 Å apart, and corrected them likewise. That changed their energies by −0.22 eV at +2 and −0.14 eV at +1. The results include those changes, while the structures and any other state's energy are the first cell's. Counting from the valence-band top, the first cell alone gave (+2/+1) at 0.84 eV; (+1/0) shallow, under 0.01 eV from the conduction-band bottom by a hydrogen-like model. A still larger cell might move the formation energy by up to as much again, either way.", "The level (+2/+1) isn't given: a further electron may well be held like the one before it, but this method can't show how deeply. It isn't known whether the defect can turn negative.", "At a charge of +2, with one unpaired electron and 73% of the atoms' spin on six Sc, its 6 nearest Sc (at first 2.25 Å away) move about 0.1 Å outwards.", "These further numbers aren't settled. By r²SCAN's own states, at +3, +2 and +1, (+2/+1) lies 0.01 eV inside the conduction band.", "Whether a charge more negative than +1 is stable isn't known, since that turns on an energy that this method can't give.", "These numbers aren't settled, and are only for information. With the Fermi level at the valence-band top, the formation energy came out at −1.15 eV at a charge of +3, −1.41 eV or less at +1 and −0.49 eV or less at 0. A bound isn't a run's energy, but that of the next charge with a weakly bound carrier added.", "The remaining notes are on the crystal's structure and ground state.", "In r²SCAN, a gap as narrow as this crystal's is often half the real one, or less."]}, "run_times": {"this_property": ["Our DFT code, r²SCAN single point (2 atoms, 7×7×7 k-mesh): 4 s on 4 vCPUs (AMD EPYC).", "Our DFT code, HSE06 single point with band energies (2 atoms, 9×9×9 k-mesh, bands at 1 k-point): 7 s on 16 vCPUs (AMD EPYC).", "Our DFT code, r²SCAN single point with band energies (2 atoms, 9×9×9 k-mesh, bands at 4 k-points): 3 s on 4 vCPUs (AMD EPYC).", "Our DFT code, r²SCAN DFPT Γ-point phonons, permittivity and Born charges with their ground state (2 atoms, 10×10×10 k-mesh, 14×14×14 k-mesh for the density and further k-points of its own for the field's response): 13 s on 4 vCPUs (AMD EPYC).", "pydefect, finite-size charge corrections, 10 runs: 2 to 3 s each on 4 vCPUs, summing to 25 s.", "Its runs, timed or not, include those on the perfect crystal, and any on an element, but not those behind its hull of competing phases."]}}